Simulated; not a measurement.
{"formula": "Fe3CoAl4", "space_group": "P4/mmm", "property": "electric field gradients and quadrupole couplings", "method": {"name": "r²SCAN", "program": "dft", "known_error": "In our tests on 74 crystals, none a known magnet or with a U, 83 quadrupole couplings lay typically 10% from the measured ones, but small ones can be far off, and in four salts with nearly degenerate d orbitals Fe's Mössbauer splittings were mostly 1.6 to 3 times too large."}, "notes": ["The gradients are for atoms at rest. Vzz is the tensor's principal value of largest size. A coupling is the size of eQVzz/h, for the isotope's tabulated quadrupole moment Q (Stone, IAEA, INDC(NDS)-0833, 2021). A site's number counts its element's sites in the structure's order.", "The gradients are those of the magnetic state, whose order, uneven filling of the orbitals or slight distortion can give a site a gradient or an asymmetry that the structure's symmetry forbids. Where it makes a site's atoms differ, the largest is given. An NQR line leaves out the hyperfine field of that order, which would split it.", "The remaining notes are on the crystal's structure and ground state.", "r²SCAN puts the magnetic metals Cr, Fe and Co too low in energy beside many of their compounds, so one that has been made can seem unstable, most of all where that element is among its competing phases.", "r²SCAN can give a metal moments that are too large, or that the real one lacks, and can choose the wrong order."], "caution": "Some of these results are doubtful; see the notes after them.", "values": {"sites": {"Fe1": {"Vzz_1e21_V_per_m2": -2.57, "asymmetry": 0.0}, "Fe2": {"Vzz_1e21_V_per_m2": -2.75, "asymmetry": 0.0}, "Co": {"Vzz_1e21_V_per_m2": 3.81, "asymmetry": 0.0, "isotope": "59Co", "quadrupole_coupling_size_MHz": 38.7, "highest_NQR_line_MHz": 8.3}, "Al1": {"Vzz_1e21_V_per_m2": -0.99, "asymmetry": 0.0, "Vzz_axis": "along c", "isotope": "27Al", "quadrupole_coupling_size_MHz": 3.5, "highest_NQR_line_MHz": 1.05}, "Al2": {"Vzz_1e21_V_per_m2": -0.48, "asymmetry": 0.0, "Vzz_axis": "along c", "isotope": "27Al", "quadrupole_coupling_size_MHz": 1.71, "highest_NQR_line_MHz": 0.514}}}, "structure": {"cell": {"a": 2.761, "c": 12.864}, "sites": [["Fe", "1a", 0, 0, 0], ["Fe", "2g", 0, 0, 0.2579], ["Co", "1b", 0, 0, 0.5], ["Al", "2h", 0.5, 0.5, 0.1291], ["Al", "2h", 0.5, 0.5, 0.3861]], "relaxed_in": "r²SCAN", "starting_structure": "a calculated one from the Alexandria database"}, "ground_state": {"method": "r²SCAN", "program": "dft", "energy_above_hull_meV_per_atom": 15, "magnetic_order": "antiferromagnetic"}, "notes_on_the_results": {"notes": ["By Löwdin's projections, Al1's p orbital along the axis of Vzz holds 0.92 electrons, and the two across it 0.79 each on average; Al2's p orbital along the axis of Vzz holds 0.87 electrons, and the two across it 0.79 each on average. These counts move charge from anions to cations, so they compare only between sites with like neighbours, and to about 0.03 electron. In our tests an imbalance of under 0.2 electron followed the gradient poorly.", "At Fe1, Fe2 and Co, a coarser mesh of k-points may change the gradient by up to a quarter, or by 0.04 × 10²¹ V/m² where it is small.", "The remaining notes are on the crystal's structure and ground state.", "Against the structure on which the magnetic orders were first compared, the lowest one's relaxation strains the crystal by up to 6.5% and shifts atoms by up to 0.07 Å."]}, "run_times": {"this_property": ["r²SCAN single point with electric field gradients, 2 runs (16 atoms, spin-polarised): 13 s (486 k-points) and 23 s (972 k-points) on 16 vCPUs (AMD EPYC).", "r²SCAN single point (16 atoms, 486 k-points, spin-polarised): 19 s on 16 vCPUs (AMD EPYC).", "Together these used 15 vCPU-minutes."]}}